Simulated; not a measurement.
{"formula": "AgNiInF6", "space_group": "P-31c", "property": "band gap", "method": {"name": "HSE06, without phonons or spin–orbit coupling", "program": "dft", "known_error": "In our tests on 44 magnetic insulators of 3d metals, HSE06 missed the measured gap, mostly an edge of absorption, by 0.7 eV on average, and was usually too wide."}, "notes": ["HSE06's band edges were sought on its k-mesh, at points where the ground state's bands lie at or near their edges, and where its own levels pointed to a narrower gap. So a place that symmetry doesn't fix is usually taken from those bands, and is only rough.", "Excitations within a partly filled d shell can absorb light far below this gap.", "HSE06 with spin–orbit coupling isn't set up here for magnets.", "Spin–orbit coupling, which is left out, may change this gap.", "Coordinates of k are in the reciprocal axes of the conventional cell.", "The remaining notes are on the crystal's structure and ground state.", "r²SCAN+U can choose the wrong magnetic order, or give one to a crystal that really has none."], "caution": "The crystal's structure or ground state is in some doubt; see the notes after the results.", "values": {"band_gap_eV": 3.74, "gap_type": "indirect, but nearly direct", "valence_top_at": "near k = (0, 0, 0.11)", "conduction_bottom_at": "Γ", "least_direct_gap_eV": 3.75, "least_direct_gap_at": "Γ", "band_gap_with_spin_orbit_eV": null, "sizes_of_the_largest_moments_within_atomic_spheres_μB": {"Ni": 1.76}}, "structure": {"cell": {"a": 5.473, "c": 10.052}, "sites": [["Ag", "2b", 0, 0, 0], ["Ni", "2c", "1/3", "2/3", 0.25], ["In", "2d", "2/3", "1/3", 0.25], ["F", "12i", 0.0103, 0.3723, 0.1417]], "relaxed_in": "r²SCAN+U (U = 2.4 eV on Ni)", "starting_structure": "a calculated one from the Alexandria database"}, "ground_state": {"method": "r²SCAN+U", "program": "dft", "energy_above_hull_meV_per_atom": 39, "band_gap_eV": 2.21, "magnetic_order": "antiferromagnetic", "kind_of_order_is_decided_in_this_method": false}, "notes_on_the_results": {"notes": ["At their nearest, the two edges' k-points lie 0.07 Å⁻¹ apart.", "The remaining notes are on the crystal's structure and ground state.", "The magnetic order is undecided, since the lowest states are too close to rank with confidence.", "The gap depends on the order: in r²SCAN+U and on the same k-points, another state, with a net moment of 2.0 μB per formula unit, has a gap that is 0.06 eV narrower."]}, "run_times": {"this_property": ["HSE06 single point with band energies (18 atoms, 32 k-points, bands at 3 k-points, spin-polarised): 99 s on 16 vCPUs (AMD EPYC)."]}}